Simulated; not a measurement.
{"material": "Pbcn FeAl₃Si₂(100) on Fm-3m NbN(100)", "family": "joints between two conductors", "design": {"substrate": "NbN", "film": "FeAl3Si2", "fit": 1}, "method": "One abrupt interface between two stoichiometric slabs in vacuum, at 0 K, with the film strained to the substrate. Indices are on the axes of each space group's standard setting. Each crystal was relaxed beforehand in r²SCAN+rVV10 in VASP. The learned potential PET-MAD ranked its faces and endings, and with D3 chose the arrangement, and but for magnetic metals and some other magnets set the film's thinning and inner displacements and each slab's far face, which DFT holds as they are. r²SCAN+rVV10 in our DFT code (PAW, 480 eV, dipole correction) relaxed up to 6 Å on each side of the interface, and the same atoms of each slab alone, for up to three pairs of endings. The values are those of the pair with the highest work of separation less the cost of its two cuts, which is the potential's less what the bare slabs gain in DFT.", "check_against_measurements": {"summary": "The works were compared with published values for 30 pairs. The 6 pairs of solid elements, whose values rest on estimated surface energies, were 0.27 J/m² off (root mean square), but the 24 of a metal on a carbide, nitride or boride, mostly measured as liquid drops and then raised by 28% (the median by which the solid metals' calculated surface energies exceed their liquids' measured surface tensions), were 1.3 J/m² too high on average, and their differences hardly beat predicting none (1.15 against 1.26 J/m²). The work functions of 41 faces, nearly all of elements, were 0.31 eV off, and 0.11 eV too low on average. Works between other compounds, and the distance, are unchecked. About a fifth of the library was added after this comparison: most of its magnets, ordered alloys and semimetals, every crystal of over 24 atoms, and those with Pr, Nd or a noble gas.", "properties": {"work of separation": {"bar": "missed, with an error in a change of 1.18 J/m², against a bar of 0.45 and 1.44 for predicting no change", "least_change_taken_as_resolved": "1.45 J/m²"}, "contact potential": {"bar": "missed, with an error in a change of 0.41 eV, against a bar of 0.30 and 0.82 for predicting no change", "least_change_taken_as_resolved": "0.45 eV"}}}, "warnings": ["Nothing tests how far the two crystals would react in time, or whether this interface could be grown. Other faces, endings or oxygen contents can give very different values."], "substrate": {"formula": "NbN", "space_group": "Fm-3m", "lattice_lengths_A": [4.404, 4.404, 4.404], "face": "(100)", "cells_in_the_ending": 1, "outer_planes_before_relaxing": "NbN, NbN at 2.2 Å", "on_the_relaxed_bare_face": "each element's outermost atom lies at a depth of 0.0 Å for N and 0.4 Å for Nb", "bare_work_function_eV": 3.11}, "film": {"formula": "FeAl3Si2", "space_group": "Pbcn", "lattice_lengths_A": [6.012, 6.014, 9.382], "face": "(100)", "cells_in_the_ending": 1, "outer_planes_before_relaxing": "Al₂Si₂, Fe₂Al₂ at 1.0 Å, Al₂Si₂ at 1.9 Å", "on_the_relaxed_bare_face": "each element's outermost atom lies at a depth of 0.0 Å for Si, 0.1 Å for Al and 1.1 Å for Fe", "note": "The lattice lengths are the unstrained crystal's, and the bare levels the strained film's.", "bare_work_function_eV": 4.72}, "fit": "1 cell of FeAl₃Si₂(100) on 6 of NbN(100), with [010] along [011], in 58.2 Å² and 120 atoms; the film is strained by +3.6% and −0.4% in the plane and −0.4% along its normal", "values": {"work_of_separation_J_per_m2": 1.83, "shortest_distance_across_A": 1.92, "contact_potential_eV": 1.62}, "standard_errors": {}, "definitions": {"work_of_separation_J_per_m2": "The energy to part the interface into two relaxed slabs, with the film still strained.", "shortest_distance_across_A": "The shortest distance between an atom of the substrate and one of the film.", "contact_potential_eV": "The film's work function less the substrate's, on the bare faces that join."}, "search": ["the learned potential PET-MAD, with D3's dispersion, relaxed 32 placings, and has a work of separation of 1.86 J/m² for this one", "NbN ends, before relaxing and in one cell of its face, in NbN, NbN at 2.2 Å", "FeAl₃Si₂ ends, before relaxing and in one cell of its face, in Al₂Si₂, Fe₂Al₂ at 1.0 Å, Al₂Si₂ at 1.9 Å"], "other_endings": [], "bonding": "shortest distance across 1.92 Å (Al–N, the film's atom first); contacts within 1.17 times their covalent radii and 0.7 Å of both atoms' shortest: Al–N 1.7 per nm² at 1.92 Å, Fe–Nb 3.4 per nm² at 2.42–3.42 Å, Si–Nb 6.9 per nm² at 2.66–3.02 Å, Al–Nb 8.6 per nm² at 2.91–3.16 Å", "structure": {"cell_A": [[6.229, 0.0, 0.0], [0.0, 9.343, 0.0], [0.0, 0.0, 38.4]], "symbols": "Nb N Nb N Nb N Nb N Nb N Nb N Nb N Nb N Nb N Nb N Nb N Nb N Nb N Nb N Nb N Nb N Nb N Nb N Nb N Nb N Nb N Nb N Nb N Nb N Nb N Nb N Nb N Nb N Nb N Nb N Nb N Nb N Nb N Nb N Nb N Nb N Si Si Al Al Fe Fe Al Al Al Al Si Si Si Si Al Al Fe Fe Al Al Al Al Si Si Si Si Al Al Fe Fe Al Al Al Al Si Si Si Si Al Al Fe Fe Al Al Al Al Si Si", "substrate_atoms": 72, "positions_from_the_learned_potential_A": [[1.56, 1.56, 7.42], [0.01, 0.0, 7.14], [0.0, 0.0, 9.34], [1.56, 1.56, 9.53], [1.56, 1.56, 11.7], [0.0, -0.0, 11.7], [6.06, 0.02, 13.93], [1.44, 1.55, 13.86], [1.71, 1.65, 16.05], [0.1, 0.09, 16.11], [6.11, 9.24, 18.18], [1.54, 1.66, 18.21], [1.56, 4.67, 7.42], [0.01, 3.12, 7.14], [0.0, 3.12, 9.34], [1.56, 4.67, 9.53], [1.56, 4.67, 11.7], [0.0, 3.11, 11.7], [0.07, 3.34, 13.89], [1.72, 4.66, 13.91], [1.46, 4.77, 16.13], [0.0, 3.04, 16.08], [6.11, 3.3, 18.23], [1.61, 4.74, 18.3], [1.56, 7.79, 7.42], [0.01, 6.23, 7.14], [0.0, 6.23, 9.34], [1.56, 7.79, 9.53], [1.56, 7.79, 11.7], [0.0, 6.23, 11.7], [0.14, 6.2, 13.86], [1.54, 7.99, 13.84], [1.51, 7.66, 16.01], [6.09, 6.3, 16.03], [0.05, 6.28, 18.24], [1.62, 7.83, 18.14], [4.68, 1.56, 7.42], [3.12, 0.0, 7.14], [3.12, 0.0, 9.34], [4.67, 1.56, 9.53], [4.67, 1.56, 11.7], [3.11, -0.0, 11.7], [3.21, 0.16, 13.87], [4.81, 1.74, 13.86], [4.59, 1.5, 16.05], [2.99, 9.27, 16.05], [3.19, 0.12, 18.18], [4.71, 1.57, 18.2], [4.68, 4.67, 7.42], [3.12, 3.12, 7.14], [3.12, 3.12, 9.34], [4.67, 4.67, 9.53], [4.67, 4.67, 11.7], [3.11, 3.11, 11.7], [3.11, 3.01, 13.9], [4.61, 4.74, 13.9], [4.72, 4.7, 16.18], [3.14, 3.24, 16.19], [3.22, 3.15, 18.6], [4.53, 4.87, 18.31], [4.68, 7.79, 7.42], [3.12, 6.23, 7.14], [3.12, 6.23, 9.34], [4.67, 7.79, 9.53], [4.67, 7.79, 11.7], [3.11, 6.23, 11.7], [2.98, 6.31, 13.85], [4.64, 7.72, 13.88], [4.65, 7.92, 16.12], [3.14, 6.26, 16.02], [3.05, 6.35, 18.98], [4.59, 7.78, 18.3], [1.81, 2.46, 31.26], [4.22, 7.15, 31.25], [2.17, 5.49, 31.08], [3.85, 0.79, 31.07], [0.02, 6.56, 30.2], [6.01, 1.89, 30.2], [6.08, 4.22, 30.57], [6.19, 8.89, 30.57], [3.82, 3.01, 29.6], [2.22, 7.68, 29.59], [4.17, 5.72, 29.28], [1.85, 1.05, 29.27], [5.03, 1.08, 28.29], [1.0, 5.75, 28.29], [5.36, 7.73, 28.19], [0.67, 3.06, 28.19], [2.92, 1.93, 27.32], [3.11, 6.6, 27.32], [3.03, 8.93, 27.38], [3.0, 4.26, 27.38], [0.73, 0.88, 26.53], [5.3, 5.55, 26.53], [0.98, 7.46, 26.36], [5.05, 2.79, 26.36], [1.95, 2.79, 25.31], [4.09, 7.47, 25.33], [2.19, 5.53, 25.18], [3.85, 0.85, 25.17], [6.21, 6.59, 24.37], [6.06, 1.91, 24.34], [6.1, 4.25, 24.4], [6.16, 8.93, 24.34], [3.82, 3.06, 23.51], [2.2, 7.71, 23.51], [4.1, 5.74, 23.4], [1.99, 1.01, 23.38], [4.97, 1.04, 22.4], [1.0, 5.66, 22.49], [5.21, 7.72, 22.17], [0.8, 2.96, 22.29], [3.0, 1.96, 21.45], [3.05, 6.59, 21.41], [2.96, 8.94, 21.15], [2.89, 4.28, 21.22], [1.16, 1.44, 20.1], [5.27, 5.38, 20.7], [0.87, 7.16, 20.61], [5.05, 2.83, 20.68]], "relaxed_positions_A": [[1.56, 1.56, 7.42], [0.01, 0.0, 7.14], [0.0, 0.0, 9.34], [1.56, 1.56, 9.53], [1.56, 1.56, 11.7], [0.0, 0.0, 11.7], [6.38, 0.05, 13.85], [1.68, 1.66, 13.97], [1.43, 1.5, 16.2], [-0.11, -0.06, 16.06], [6.29, 9.09, 18.23], [1.53, 1.58, 18.27], [1.56, 4.67, 7.42], [0.01, 3.12, 7.14], [0.0, 3.12, 9.34], [1.56, 4.67, 9.53], [1.56, 4.67, 11.7], [0.0, 3.11, 11.7], [0.06, 3.02, 13.85], [1.55, 4.71, 13.89], [1.77, 4.66, 16.16], [0.1, 3.24, 16.06], [5.99, 3.13, 18.26], [1.62, 4.71, 18.28], [1.56, 7.79, 7.42], [0.01, 6.23, 7.14], [0.0, 6.23, 9.34], [1.56, 7.79, 9.53], [1.56, 7.79, 11.7], [0.0, 6.23, 11.7], [-0.12, 6.23, 13.83], [1.55, 7.64, 13.91], [1.53, 7.84, 16.14], [6.26, 6.18, 16.03], [0.08, 6.37, 18.26], [1.79, 7.69, 18.21], [4.68, 1.56, 7.42], [3.12, 0.0, 7.14], [3.12, 0.0, 9.34], [4.67, 1.56, 9.53], [4.67, 1.56, 11.7], [3.11, 0.0, 11.7], [2.96, -0.01, 13.83], [4.66, 1.5, 13.88], [4.82, 1.64, 16.1], [3.14, 9.39, 16.07], [3.21, -0.07, 18.19], [4.7, 1.39, 18.21], [4.68, 4.67, 7.42], [3.12, 3.12, 7.14], [3.12, 3.12, 9.34], [4.67, 4.67, 9.53], [4.67, 4.67, 11.7], [3.11, 3.11, 11.7], [3.22, 3.24, 13.85], [4.79, 4.61, 14.01], [4.66, 4.68, 16.31], [3.13, 3.0, 16.15], [3.28, 3.12, 18.38], [4.6, 4.87, 18.46], [4.68, 7.79, 7.42], [3.12, 6.23, 7.14], [3.12, 6.23, 9.34], [4.67, 7.79, 9.53], [4.67, 7.79, 11.7], [3.11, 6.23, 11.7], [3.25, 6.17, 13.84], [4.67, 7.9, 13.89], [4.59, 7.69, 16.1], [3.1, 6.24, 16.08], [3.08, 6.23, 19.05], [4.6, 7.7, 18.33], [1.84, 2.43, 31.41], [4.25, 7.12, 31.41], [2.21, 5.46, 31.24], [3.89, 0.76, 31.23], [0.05, 6.53, 30.36], [6.04, 1.86, 30.36], [6.11, 4.19, 30.73], [6.22, 8.86, 30.73], [3.85, 2.98, 29.76], [2.25, 7.65, 29.75], [4.21, 5.69, 29.43], [1.89, 1.02, 29.43], [5.06, 1.05, 28.45], [1.03, 5.72, 28.45], [5.39, 7.71, 28.35], [0.7, 3.04, 28.35], [2.95, 1.9, 27.48], [3.15, 6.57, 27.48], [3.06, 8.9, 27.54], [3.03, 4.23, 27.54], [0.76, 0.85, 26.68], [5.34, 5.52, 26.69], [1.02, 7.43, 26.52], [5.08, 2.77, 26.52], [1.99, 2.79, 25.46], [4.12, 7.43, 25.45], [2.22, 5.49, 25.34], [3.86, 0.83, 25.32], [6.23, 6.56, 24.5], [6.1, 1.88, 24.49], [6.15, 4.21, 24.55], [6.18, 8.89, 24.47], [3.84, 3.03, 23.66], [2.22, 7.65, 23.63], [4.12, 5.67, 23.52], [2.04, 0.95, 23.52], [4.98, 1.01, 22.55], [1.06, 5.6, 22.61], [5.24, 7.65, 22.29], [0.82, 2.89, 22.43], [3.03, 1.92, 21.58], [3.08, 6.51, 21.45], [2.95, 8.9, 21.32], [2.89, 4.19, 21.33], [1.24, 1.46, 20.16], [5.3, 5.28, 20.77], [0.89, 7.09, 20.69], [5.11, 2.68, 20.74]], "largest_force_eV_per_A": 0.059}, "run_times": ["structure search with the learned potential PET-MAD and D3 (120 atoms): 274 s on 16 vCPUs (Intel Xeon).", "r²SCAN+rVV10 relaxation of a slab in our DFT code, 4 runs (48 to 120 atoms): 60 to 1,023 s each on 16 vCPUs (Intel Xeon).", "r²SCAN+rVV10 single point of a slab in our DFT code, 3 runs (48 to 120 atoms): 38 to 191 s each on 16 vCPUs (Intel Xeon)."]}